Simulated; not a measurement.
{"formula": "Mg2Pd9Ag", "space_group": "P4/mmm", "property": "orbital make-up of the electronic states", "method": {"name": "r²SCAN, with Löwdin's projections of the states", "program": "our DFT code", "known_error": "In our tests on 61 crystals, our DFT code and VASP agreed within 0.05 eV on a centre and 1 point on a share nine times in ten, but another choice of orbitals often changes a share by 10 to 60% of itself, and typically moves a centre by 0.1 eV, or by 0.3 for an early metal's d and 0.7 for a metal's p."}, "notes": ["Our DFT code projects the states on free atoms' orbitals, made orthogonal by Löwdin's method, and our own script averages over energy, so counts and shares are approximate.", "A shell's centre is the mean energy of the middle 80% of its filled states, over all its element's atoms, and its marks are the means around their 10% and 90% points. Its count includes its share of the bonds, so a formally empty shell has one too.", "Energies are from the Fermi level, and states are counted down to −12 eV. A shell may have gaps between its marks, so its centre is a mean and needn't be a level. Weight in a distant band can pull a mark far out, and the centre too.", "Densities of states are of both spins, and are converged to about 5%, except beside narrow peaks and in dips. Those at the Fermi level are averaged over about 0.1 eV, so beside a steep edge they take in its tail.", "The rest of the states lies in shells that aren't named, such as most elements' outer s, or in no orbital, as between the atoms. Most metals' empty p shells aren't projected on, so their neighbours' counts and shares take in part of that weight."], "structure": {"cell": {"a": 3.939, "c": 11.797}, "sites": [["Mg", "2g", 0, 0, 0.3343], ["Pd", "1c", 0.5, 0.5, 0], ["Pd", "2e", 0, 0.5, 0.5], ["Pd", "2h", 0.5, 0.5, 0.3346], ["Pd", "4i", 0, 0.5, 0.1693], ["Ag", "1a", 0, 0, 0]], "relaxed_in": "r²SCAN", "starting_structure": "a calculated one from the Alexandria database"}, "values": {"filled_shells": {"Pd 4d": {"electrons_per_atom": 9.4, "centre_eV": -2.48, "lower_mark_eV": -4.4, "upper_mark_eV": -0.7}, "Ag 4d": {"electrons_per_atom": 9.8, "centre_eV": -4.44, "lower_mark_eV": -5.3, "upper_mark_eV": -2.0}}, "states_at_the_fermi_level_per_eV_per_atom": 0.9, "mean_states_per_eV_per_atom_in_ranges_from_the_fermi_level": {"−1.5 to 0 eV": 1.51, "−0.3 to 0 eV": 1.04, "0 to 0.3 eV": 0.69, "0 to 1.5 eV": 0.34}, "shares_at_the_fermi_level_percent": {"Pd 4d": 88, "Ag 4d": 1, "the rest": 12}, "states_at_the_fermi_level_per_eV_per_atom_of_its_element": {"Pd 4d": 1.05, "Ag 4d": 0.066}}, "ground_state": {"method": "r²SCAN", "program": "our DFT code", "energy_above_hull_meV_per_atom": 13, "magnetic_order": "none"}, "notes_on_the_results": {"notes": ["Within 1.5 eV of the Fermi level the density of states, per eV and atom and averaged over about 0.1 eV, is highest (2.33) at −1.40 eV. Within 1.5 eV of the Fermi level it is lowest (0.18) at the upper end of that range."]}, "run_times": {"this_property": ["Our DFT code, r²SCAN single point with density of states (12 atoms, 243 k-points, 1,734-point k-mesh for the density of states): 16 s on 16 vCPUs (AMD EPYC)."]}}